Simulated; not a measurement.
{"formula": "Zr3TiS8", "space_group": "R-3m", "property": "Seebeck coefficient against doping and temperature", "of": {"carriers": "electrons"}, "method": {"name": "Boltzmann equation at a constant relaxation time, on r²SCAN's bands with spin–orbit coupling and without rVV10", "program": "The DFT code and BoltzTraP2 26.3.1", "known_error": "In our tests on 18 doped crystals with gaps under 1 eV in r²SCAN, it missed 76 measured coefficients by 24 μV/K in the median, and nine in ten by under 100."}, "notes": ["BoltzTraP2 interpolated the bands from 465 k-points that symmetry leaves distinct, and misses further points near the edges by about 1 meV.", "Each mass is that of one parabolic band with as many electrons and the same conductivity or Seebeck coefficient. Those are of the electrons alone, and count the undoped crystal's own among them.", "The values without an axis are for grains of all orientations side by side.", "While one sign of carrier conducts, the coefficient depends on how the relaxation time changes with energy, and not on its length. The second set of values has scattering in proportion to the density of states, which in doped crystals missed measurements by more, nearly always falling short, and sometimes had the wrong sign.", "Doping only moves the Fermi level in the static crystal's bands, which is crude at 10²¹ per cm³. Phonon drag and polarons are left out, and whether the crystal can be so doped or so heated isn't calculated."], "caution": "Some of these results are doubtful; see the notes after them.", "structure": {"cell": {"a": 7.235, "c": 17.923}, "sites": [["Zr", "9d", 0.5, 0, 0.5], ["Ti", "3b", 0, 0, 0.5], ["S", "6c", 0, 0, 0.2482], ["S", "18h", 0.16, 0.84, 0.5792]], "relaxed_in": "r²SCAN+rVV10", "starting_structure": "a calculated one from the Alexandria database"}, "values": {"net_doping_per_cm3": [1e+18, 1e+19, 1e+20, 1e+21], "seebeck_coefficient_microvolt_per_K": {"300 K": [-481, -291, -155, -65], "600 K": [-628, -445, -264, -118], "900 K": [-86, -454, -326, -154]}, "seebeck_coefficient_with_scattering_by_density_of_states_microvolt_per_K": {"300 K": [-384, -194, -55, -22], "600 K": [-506, -315, -142, -48], "900 K": [-180, -362, -211, -76]}, "seebeck_coefficient_by_axis_microvolt_per_K": {"a": {"300 K": [-478, -289, -154, -68], "600 K": [-634, -446, -265, -122], "900 K": [-223, -479, -330, -160]}, "c": {"300 K": [-492, -303, -164, -54], "600 K": [-595, -442, -257, -96], "900 K": [249, -329, -304, -124]}}, "conductivity_over_relaxation_time_1e18_per_ohm_m_s": {"300 K": [0.038, 0.37, 3.3, 30], "600 K": [0.033, 0.32, 3.1, 28], "900 K": [0.14, 0.31, 2.8, 25]}, "conductivity_over_relaxation_time_by_axis_1e18_per_ohm_m_s": {"a": {"300 K": [0.048, 0.47, 4.2, 38], "600 K": [0.041, 0.41, 3.9, 35], "900 K": [0.15, 0.39, 3.6, 32]}, "c": {"300 K": [0.017, 0.17, 1.7, 15], "600 K": [0.016, 0.16, 1.6, 13], "900 K": [0.12, 0.16, 1.3, 11]}}, "undoped_seebeck_coefficient_microvolt_per_K": {"600 K": 18, "900 K": 39}, "undoped_seebeck_coefficient_with_scattering_by_density_of_states_microvolt_per_K": {"600 K": -311, "900 K": -86}, "undoped_seebeck_coefficient_by_axis_microvolt_per_K": {"a": {"600 K": -243, "900 K": -106}, "c": {"600 K": 477, "900 K": 339}}, "undoped_conductivity_over_relaxation_time_1e18_per_ohm_m_s": {"600 K": 0.0057, "900 K": 0.13}, "undoped_conductivity_over_relaxation_time_by_axis_1e18_per_ohm_m_s": {"a": {"600 K": 0.0055, "900 K": 0.14}, "c": {"600 K": 0.0062, "900 K": 0.13}}, "undoped_carriers_of_each_sign_per_cm3": {"600 K": 8.8e+16, "900 K": 2.2e+18}, "fermi_level_above_the_conduction_band_bottom_eV": {"300 K": [-0.07, -0.01, 0.08, 0.23], "600 K": [-0.22, -0.1, 0.03, 0.21], "900 K": [-0.33, -0.23, -0.05, 0.18]}, "conductivity_mass_in_electron_masses": {"300 K": [0.75, 0.76, 0.85, 0.94], "600 K": [0.87, 0.87, 0.9, 1.0], "900 K": [0.98, 0.99, 1.0, 1.1]}, "seebeck_mass_in_electron_masses": {"300 K": [0.91, 0.95, 1.4, 2.2], "600 K": [1.6, 1.6, 1.8, 2.2], "900 K": [1.9, 1.9, 2.0, 2.1]}, "highest_power_factor_over_relaxation_time_1e10_W_per_m_K2_s": {"300 K": 13, "600 K": 39, "900 K": 60}, "doping_at_that_power_factor_per_cm3": {"300 K": 6e+20, "600 K": 9e+20, "900 K": 1e+21}, "seebeck_coefficient_at_that_power_factor_microvolt_per_K": {"300 K": -84, "600 K": -126, "900 K": -154}, "with_a_coefficient_of_at_least_100_microvolt_per_K": {"highest_power_factor_over_relaxation_time_1e10_W_per_m_K2_s": {"300 K": 13}, "doping_at_that_power_factor_per_cm3": {"300 K": 4e+20}, "seebeck_coefficient_at_that_power_factor_microvolt_per_K": {"300 K": -101}}, "gap_of_these_bands_eV": 0.77}, "ground_state": {"method": "r²SCAN+rVV10", "program": "dft", "energy_above_hull_meV_per_atom": 26, "magnetic_order": "none"}, "notes_on_the_results": {"notes": ["The undoped crystal's own electrons and holes change the coefficient by 10 μV/K or more up to 10¹⁸ per cm³ at 600 K and up to 10¹⁹ at 900 K, and the second set's often at heavier doping and lower temperature too. Those values hang on the gap, and on giving electrons and holes the same relaxation time. r²SCAN usually makes a gap too narrow. HSE06 gives these bands a gap of 1.28 eV.", "The bands have a gap of 0.77 eV, against a gap of 0.78 eV without spin–orbit coupling.", "Within 0.3 eV of their bottom, the conduction bands have minima at Γ (one valley) and at Γ (one valley, shared by 2 bands, 0.10 eV higher).", "The undoped values hang on the gap, and the coefficient above all on the assumption that electrons and holes have the same relaxation time. At 600 and 900 K the two sets disagree even in its sign, so the bands alone don't settle it. At 600 K they hold only for a perfect crystal, since a real one's defects can outnumber so few carriers. At 300 K the gap is too wide for the sums to give them.", "The highest power factor is sought among the dopings of 10¹⁷ to 10²¹ per cm³ that give the coefficient the carriers' own sign, and leave the Fermi level within 0.5 eV of the gap. At 900 K it is still rising at one of those limits. At 300 K its coefficient is under 100 μV/K in size, so the carriers' own conduction of heat would leave a poor thermoelectric.", "The remaining notes are on the crystal's structure and ground state.", "The crystal's relaxation began in space group C2/m with 12 atoms in the primitive cell, and ended within 0.03 Å of the higher symmetry of space group R-3m.", "At its size, the gap in r²SCAN+rVV10 is typically 20 to 40% too narrow, by our tests, and can be under half the real one."]}, "run_times": {"this_property": ["r²SCAN single point, 2 runs (12 atoms): 12 s (48 k-points) and 15 s (5×5×5 k-mesh) on 4 vCPUs (AMD EPYC).", "r²SCAN single point with band energies, 4 runs (12 atoms, 100 k-points): from 6 s (bands at 38 k-points) to 13 s (bands at 146 k-points) on 16 vCPUs (AMD EPYC), summing to 34 s.", "r²SCAN+SOC single point with band energies, 3 runs (12 atoms, 72 k-points): from 18 s (bands at 39 k-points) to 54 s (bands at 256 k-points) on 16 vCPUs (AMD EPYC), summing to 1.8 min.", "BoltzTraP2, band interpolation and Boltzmann transport (12 atoms, 11 bands, 465 irreducible k-points): 5 s on 4 vCPUs (AMD EPYC).", "BoltzTraP2, band interpolation and search for valleys (12 atoms, 11 bands, 465 irreducible k-points): 3 s on 4 vCPUs (AMD EPYC).", "Together these used 41 vCPU-minutes."]}}